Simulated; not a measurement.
{"formula": "SrAlGeH", "space_group": "P3m1", "property": "Raman spectrum", "method": {"name": "harmonic modes at Γ, from force constants, Born charges and Raman tensors by perturbation theory in r²SCAN, with Placzek's formula for a powder's areas at 532 nm and 300 K, off resonance", "program": "The DFT code, with our own scripts for the modes, their symmetries and their areas", "known_error": "In our tests on 40 insulators, half of 110 measured Raman lines were met within 1.4%, and nine in ten within 7%; the line of largest area was the one that is measured strongest in 8 of 10 crystals (whose spectra we took from memory), and no efficiency was set against a measured one."}, "notes": ["Strongest means of largest area. Widths aren't calculated, and a narrow line may stand taller.", "Only a few kinds of bond are examined in naming a mode's motion, so it may also stretch others.", "Stability away from Γ wasn't calculated."], "caution": "Some of these results are doubtful; see the notes after them.", "structure": {"cell": {"a": 4.24, "c": 4.99}, "sites": [["Sr", "1a", 0, 0, 0], ["Al", "1b", "1/3", "2/3", 0.4578], ["Ge", "1c", "2/3", "1/3", 0.5601], ["H", "1b", "1/3", "2/3", 0.1111]], "relaxed_in": "r²SCAN", "starting_structure": "a calculated one from the Materials Project"}, "values": {"lines_allowed_by_symmetry": 6, "strongest_line_cm-1": 126, "strongest_line_percent_of_area": 47, "strongest_line_efficiency_1e-9_per_cm_per_sr": 2300, "total_efficiency_1e-9_per_cm_per_sr": 4800, "lines": [{"frequency_cm-1": 121, "symmetry": "A1", "area_percent_of_strongest": 26, "kinetic_energy_and_motion": "Ge 55%, Sr 45%"}, {"frequency_cm-1": 126, "symmetry": "E", "area_percent_of_strongest": 100, "kinetic_energy_and_motion": "Sr 53%, Ge 38%"}, {"frequency_cm-1": 237, "symmetry": "A1", "area_percent_of_strongest": 57, "kinetic_energy_and_motion": "Al 83%; shifts AlH groups"}, {"frequency_cm-1": 347, "symmetry": "E", "area_percent_of_strongest": 3, "kinetic_energy_and_motion": "Al 76%, Ge 23%; shifts AlH groups"}, {"frequency_cm-1": 825, "symmetry": "E", "area_percent_of_strongest": 3, "kinetic_energy_and_motion": "H 99%; turns AlH groups"}, {"frequency_cm-1": 1303, "symmetry": "A1", "area_percent_of_strongest": 21, "kinetic_energy_and_motion": "H 98%; stretches Al–H"}], "optical_modes_by_where_symmetry_allows_them": {"Raman and infrared": "3A1 + 3E"}, "mean_electronic_permittivity": 11.39}, "measured": ["The measured highest infrared-active phonon that isn't an LO mode is about 1250 cm⁻¹, by infrared and inelastic neutron spectroscopy (Kranak et al., Solid State Sciences, 2009).", "A measured frequency includes anharmonicity, which a harmonic one leaves out, and a mode that the measurement doesn't see can lie higher."], "ground_state": {"method": "r²SCAN", "program": "dft", "energy_above_hull_meV_per_atom": 0, "magnetic_order": "none"}, "notes_on_the_results": {"notes": ["With a least direct gap of only 1.58 eV in r²SCAN, the Raman strengths are rough, and in our test a gap of 1.2 eV gave ZnO the wrong strongest line. They grow fast as a gap narrows, so any error in the gap shows in them, and a laser of 2.33 eV that is near the real gap, or above it, gives other strengths, by resonance.", "Polar modes are given at their transverse frequencies, with only the Raman area that is scattered within about 15 cm⁻¹ of those. Their longitudinal and oblique waves scatter at other frequencies, up to 1375 cm⁻¹, and are left out of the lines, the total and the shares.", "The remaining notes are on the crystal's structure and ground state.", "At its size, the gap in r²SCAN is typically 20 to 40% too narrow, by our tests, and can be under half the real one."]}, "run_times": {"this_property": ["r²SCAN DFPT Γ-point phonons, permittivity and Born charges with their ground state (4 atoms, 243 k-points, 10×10×10 k-mesh for the density and further k-points of its own for the field's response): 51 s on 4 vCPUs (AMD EPYC).", "r²SCAN DFPT Raman tensors and χ⁽²⁾ with their ground state (4 atoms, 180 k-points, 1,440-point k-mesh for the density and further k-points of its own for the field's response): 1.8 min on 16 vCPUs (AMD EPYC).", "Together these used 32 vCPU-minutes."]}}